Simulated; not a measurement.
{"formula": "SrCaMnSe3", "space_group": "Cmcm", "property": "refractive index and optical absorption", "method": {"name": "r²SCAN+rVV10 by independent particles, moved to HSE06's gap, without excitons, local fields, phonons or spin–orbit coupling", "program": "dft", "known_error": "We have no test on magnets, and in our tests on 54 other crystals with direct gaps over 1.2 eV, it missed the refractive index measured below the gap by 3% on average."}, "notes": ["In a magnet one shift for all transitions is crude, and those within an ion's own shell, which colour many such crystals, are missing.", "The onsets share the error of HSE06's gap. In our tests on eight chalcogenides of divalent manganese, HSE06 missed the measured gap by 0.3 eV on average, and was about 1 eV too narrow in the one oxide.", "The remaining notes are on the crystal's structure and ground state.", "Without a U, the gap in r²SCAN+rVV10 of a compound with moments on an open d shell can be several times too narrow.", "r²SCAN+rVV10 can choose the wrong magnetic order, or give one to a crystal that really has none."], "caution": "Some of these results are doubtful; see the notes after them.", "values": {"refractive_index_at_long_wavelengths": 2.31, "electronic_permittivity": 5.35, "refractive_index_at_589_nm": 2.45, "refractive_index_at_589_nm_by_polarisation": {"along a": 2.47, "along b": 2.41, "along c": 2.46}, "birefringence_at_long_wavelengths": 0.039, "birefringence_at_589_nm": 0.056, "abbe_number": 12, "onset_of_direct_absorption_at_1_per_μm_eV": 3.28, "onset_above_band_gap_eV": 0.52, "onset_of_direct_absorption_at_10_per_μm_eV": 3.45, "direct_absorption_at_589_nm_per_μm": 0, "efficiency_of_an_ideal_solar_cell_0.5_μm_thick_by_direct_absorption_percent": 2.6}, "structure": {"cell": {"a": 4.171, "b": 13.65, "c": 11.002}, "sites": [["Sr", "4c", 0, 0.2458, 0.25], ["Ca", "4a", 0, 0, 0], ["Mn", "4c", 0, 0.5268, 0.25], ["Se", "4c", 0, 0.9198, 0.25], ["Se", "8f", 0, 0.3598, 0.5739]], "relaxed_in": "r²SCAN+rVV10", "starting_structure": "a calculated one from the Open Quantum Materials Database"}, "ground_state": {"method": "r²SCAN+rVV10", "program": "dft", "energy_above_hull_meV_per_atom": 58, "magnetic_order": "antiferromagnetic"}, "notes_on_the_results": {"notes": ["Every transition is moved up by 0.83 eV, which makes the least direct gap 2.83 eV, as in HSE06. The band gap in HSE06 is 2.77 eV, and without phonons nothing is absorbed between the two.", "The transition across r²SCAN+rVV10's least direct gap is forbidden or nearly so: its Kane energy 2|p|²/m is under 0.01 eV. The first transition at that point whose mean Kane energy is 1 eV or more lies 1.29 eV higher.", "Direct absorption that is under 1 per μm, but can still matter in a thick piece, begins at the least direct gap of 2.83 eV.", "Some polarisation reaches 1 per μm at 3.09 eV, and at 3.31 eV all of them do, a spread of 0.22 eV. By axis, it is first reached at 3.31 eV along a, 3.31 eV along b and 3.09 eV along c.", "Up to 10 eV, the mean ε₂, smoothed, has peaks of 6.8 at 5.6 eV and 7.3 at 7.1 eV.", "Sunlight (AM1.5G) offers 3.4 mA/cm² above the band gap of 2.77 eV, of which a film 500 nm thick on a mirror, with no reflection at its front, absorbs 1.2 by direct transitions. With only the radiative loss of a perfect absorber with that gap, a film's efficiency would be 2.6%.", "The order of its spins splits polarisations that the given structure makes alike, so the spread of the onsets is unsure, and the birefringence may owe something to that order."]}, "run_times": {"this_property": ["HSE06 single point with band energies (24 atoms, 12 k-points, bands at 9 k-points, spin-polarised): 90 s on 32 vCPUs (AMD EPYC).", "r²SCAN+rVV10 single point with independent-particle optics, 2 runs (24 atoms, 72 k-points, spin-polarised): 81 s (1 k-point for the optics, 103 empty bands) and 50 min (173 empty bands) on 16 vCPUs (AMD EPYC).", "Together these used 15 vCPU-hours."]}}